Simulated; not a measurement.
{"formula": "V3O7", "space_group": "Pmmn", "property": "orbital make-up of the electronic states", "method": {"name": "r²SCAN+U+rVV10 (U = 1 eV on V), with Löwdin's projections of the states", "program": "our DFT code", "known_error": "In our tests on eleven compounds of Cr to Ni, VASP's U, which acts on other orbitals than our DFT code's, gave the d states 1 to 9 points more of the valence edge, in one made the lowest empty state another band's, and moved the d states' centre up by up to 0.4 eV and the anion's p down by up to 0.6 in the five where those were compared, while another choice of orbitals often changes a share by 10 to 60% of itself."}, "notes": ["Our DFT code projects the states on free atoms' orbitals, made orthogonal by Löwdin's method, and our own script averages over energy, so counts and shares are approximate.", "A shell's centre is the mean energy of the middle 80% of its filled states, over all its element's atoms, and its marks are the means around their 10% and 90% points. Its count includes its share of the bonds, so a formally empty shell has one too.", "What a shell has below the lowest energy that is counted, as in the 2s bands of N, O and F, is left out, so its count can be short.", "Energies are from the valence-band top, and states are counted down to −12 eV. A shell may have gaps between its marks, so its centre is a mean and needn't be a level. Weight in a distant band can pull a mark far out, and the centre too.", "The U lowers the filled states of the shell that it acts on and raises the empty ones, so these figures depend on its size.", "The shares of the highest filled and the lowest empty state are means over any states that are degenerate with them. Those within 0.3 eV can differ, since a flatter band nearby can outweigh that state.", "The rest of the states lies in shells that aren't named, such as most elements' outer s, or in no orbital, as between the atoms. Most metals' empty p shells aren't projected on, so their neighbours' counts and shares take in part of that weight.", "The remaining notes are on the crystal's structure and ground state.", "r²SCAN+U+rVV10 can choose the wrong magnetic order, or give one to a crystal that really has none.", "A U can give moments to a compound with one d electron that really has none, as it does the metal SrVO₃, and VO₂, whose ions really pair."], "caution": "The crystal's structure or ground state is in some doubt; see the notes after the results.", "structure": {"origin_choice": 2, "cell": {"a": 5.393, "b": 10.659, "c": 4.196}, "sites": [["V", "2a", 0.25, 0.25, 0.119], ["V", "4e", 0.25, 0.5234, 0.8878], ["O", "2a", 0.25, 0.25, 0.4977], ["O", "4e", 0.25, 0.5294, 0.5128], ["O", "8g", 0.0206, 0.1144, 0.9989]], "relaxed_in": "r²SCAN+U+rVV10 (U = 1 eV on V)", "starting_structure": "a calculated one from the Alexandria database"}, "values": {"filled_shells": {"V 3d": {"electrons_per_atom": 2.9, "centre_eV": -4.49, "lower_mark_eV": -6.2, "upper_mark_eV": -1.3}, "O 2p": {"electrons_per_atom": 4.7, "centre_eV": -3.99, "lower_mark_eV": -6.1, "upper_mark_eV": -2.2}}, "shares_within_0.3_eV_of_the_valence_band_top_percent": {"V 3d": 85, "O 2p": 14, "the rest": 1}, "shares_within_0.3_eV_of_the_conduction_band_bottom_percent": {"V 3d": 80, "O 2p": 17, "the rest": 3}, "shares_of_the_highest_filled_state_percent": {"V 3d": 81, "O 2p": 18, "the rest": 2}, "shares_of_the_lowest_empty_state_percent": {"V 3d": 79, "O 2p": 17, "the rest": 4}, "other_spins_edge_below_the_valence_band_top_eV": 1.67, "other_spins_edge_above_the_conduction_band_bottom_eV": 0.02, "top_and_bottom_have_opposite_spins": false}, "ground_state": {"method": "r²SCAN+U+rVV10", "program": "our DFT code", "energy_above_hull_meV_per_atom": 40, "magnetic_order": "ferromagnetic", "kind_of_order_is_decided_in_this_method": false}, "notes_on_the_results": {"notes": ["The remaining notes are on the crystal's structure and ground state.", "Another structure of this formula, one from the Materials Project in space group C2/c, lies 36 meV per atom below the crystal.", "The magnetic order is undecided, since the lowest states are too close to rank with confidence.", "The electrons with a U may settle in several states, and this is the lowest that a search found in this cell."]}, "run_times": {"this_property": ["Our DFT code, r²SCAN+U+rVV10 single point with density of states (20 atoms, 126 k-points, 858-point k-mesh for the density of states, spin-polarised): 69 s on 16 vCPUs (AMD EPYC)."]}}